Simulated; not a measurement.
{"formula": "BP", "crystal": "BP", "space_group": "F-43m", "property": "how much a point defect lowers the lattice thermal conductivity", "of": {"defect": "H on P's site", "site": "4c (0.25, 0.25, 0.25)", "charge": 2, "unpaired_electrons": 0, "guest's_distance_from_that_site_in_r²SCAN_Å": 0.73, "masses_amu": {"H": 1.0, "P": 31.0}, "1e20_per_cm3_as_percent_of_the_atoms": 0.12}, "series": ["Defects on P's site in BP, at a charge of +2, as scatterers of heat", "H on P's site in BP, at each charge, as a scatterer of heat", "H on P's site in different crystals, at a charge of +2, as a scatterer of heat"], "method": {"programs": "VASP 6.6.1 for the forces, phono3py 4.13 for three-phonon scattering and the Boltzmann equation, FourPhonon 1.3 for four-phonon scattering, and our own scripts for the sum over the three lowest branches, isotope scattering (by Tamura's formula), relaxations, force constants and T-matrix", "steps": ["The defect's spin and starting structure were taken from a separate search of ours in VASP, among several structures. By that search's energies in r²SCAN, set against HSE06's band edges, this is its stable charge for Fermi levels from 0 to 0.02 eV above the valence-band top, in a gap of 1.96 eV.", "It was relaxed in r²SCAN in supercells of 64 and 216 sites, and from r²SCAN's structure in HSE06 and in PBEsol in 64, each at that method's own lattice constants, in a uniform background charge. Since one k-point can distort a defect in the small supercell, r²SCAN relaxed it there with 4 symmetric ones, and the force that one alone then leaves was taken out of the other two methods' relaxations. Its distances and stretching constants are given for the large supercell in r²SCAN, and for the small one in the other two.", "In each of those, force constants were calculated for the guest and its first neighbours, and for any far-moved or spin-bearing atoms and their neighbours, by moves of ±0.02 Å, with symmetry used for equivalent atoms. In r²SCAN's small supercell that was done for the nearest 17 atoms, out to about the second neighbours, and every method takes the outer ones' part from there. HSE06 and PBEsol take the change from the small supercell to the large one from r²SCAN. Further out, to about 9 Å, the change in the force constants comes from the defect's strain and the pure crystal's third-order constants.", "Each phonon's rate of scattering is the T-matrix's, which holds to all orders for one defect in an endless crystal (after Mingo and others, 2010). It's averaged over the defect's orientations, multiplied by the concentration, and added to the phonon's other rates. A rate that is given for a frequency is a weighted mean over the phonons within about 12% of it, each scaled to it as the fourth power (or within about 20% and as the square, for the pure crystal's). So near a sharp resonance it can be far from the rate at that very frequency. Mass and bonds interfere, so their separate parts don't add up to the whole. A resonance here is a frequency at which one scattering channel's phase shift rises through an odd multiple of π/2, where that channel scatters as strongly as it can. It may be sharp or very broad, and is counted only if the shift goes on by at least 0.1π before it falls back. The shifts are found with the crystal's spectrum smoothed over about 0.2% of its highest frequency, so a resonance that needs a sharper feature of that spectrum, such as a flat band's edge, isn't counted. In 200 tests on coarser grids of frequencies and wavevectors, 96% gave the same result within 3%. In the others the lowest resonance moved by up to 60%, or was found on only one grid.", "The pure crystal was relaxed in each method, at 0 K and with no thermal expansion. HSE06's was relaxed in r²SCAN with the hybrid's change in the forces and stress added, as found in a supercell of 64 atoms.", "Its harmonic force constants come from moving each atom by ±0.02 Å, in r²SCAN in a supercell of 216 atoms. HSE06's and PBEsol's are those, plus the method's own difference from r²SCAN in 64 atoms. Each supercell has one k-point, away from Γ, and a cutoff of 420 eV. The dipoles' long-range part has VASP's Born charges in PBEsol, and the electronic permittivity in r²SCAN from our DFT code.", "Its third- and fourth-order constants were fitted to the forces in small, randomly shaken supercells, in r²SCAN and in PBEsol. HSE06 has no fit of its own. It takes r²SCAN's, with the third order multiplied by 1.04, the ratio of the two methods' cubic forces in one shaken supercell.", "The conductivity is the lattice's alone, with three-phonon, four-phonon and natural isotope scattering, and is a mean over directions unless one is named. Relaxation times were summed over a mesh of 29,791 wavevectors, except in the three lowest branches, which our own script summed over 6,000 distinct ones that crowd towards Γ. There the three- and four-phonon rates are interpolated, with the three-phonon ones near Γ calculated on meshes two and four times as fine. For longer waves than were calculated, both are taken to fall as the square of the frequency. What the full solution of the Boltzmann equation adds to the relaxation times' result was taken from a mesh of 9,261 wavevectors, and the tunnelling between branches was added."], "known_error": "This method missed our pass mark against measurements at 300 K. For 11 impurities that give few free carriers, r²SCAN's added thermal resistivity is typically off by a factor of 1.6, either way, where the mark was 1.5. The worst three are off by 2.5 to 3, and the conductivity itself typically by 22%. Of 21 pairs of their samples that differ clearly, 15 are in the right order. A twelfth impurity gave no result. It's much worse for dopants that give free carriers. For five in Si, 3C-SiC and GaN, the measured added resistivity is typically four times r²SCAN's, and can be far more, probably because the carriers' own scattering is left out. So these values aren't those of a crystal with that many free carriers. The change in the force constants is cut off beyond the nearest atoms, in every method alike. Against r²SCAN's own forces for a frozen sound wave, on ten dopants, that put the bonds' part of the scattering off by about 10% in the middle of the acoustic band, and by a typical factor of 1.5 (2.7 at worst) at the lowest frequencies tested, either way. Against published calculations of 12 defects, r²SCAN's added resistivity is within 40% for nine. For three shallow dopants it's about two to four times smaller than theirs, which we haven't explained."}, "results": {"r²SCAN": {"mean_conductivity_at_300_K_without_free_carriers_W_per_m_K": {"pure": 452, "1e17 per cm³": 449, "1e18 per cm³": 429, "1e19 per cm³": 317, "1e20 per cm³": 131, "1e21 per cm³": 42.0}, "defects_per_cm3_that_lower_it_by": {"a tenth": 2.2e+18, "half": 2.9e+19}, "with_1e20_defects_per_cm3": {"fall_at_300_K_percent": 71, "added_thermal_resistivity_at_300_K_m_K_per_kW": 5.4, "conductivity_at_300_K_with_part_of_the_scattering_W_per_m_K": {"the change of mass alone": 311, "the change of the bonds alone": 114}, "other_conductivities_W_per_m_K": {"at 200 K": {"pure": 903, "with_defects": 204}, "at 400 K": {"pure": 297, "with_defects": 103}, "at 600 K": {"pure": 177, "with_defects": 77.1}, "with boundaries that limit free paths to 20 nm, at 300 K": {"pure": 34.1, "with_defects": 22.6}, "with boundaries that limit free paths to 100 nm, at 300 K": {"pure": 105, "with_defects": 44.1}, "with boundaries that limit free paths to 1000 nm, at 300 K": {"pure": 272, "with_defects": 74.9}}, "below_which_half_of_the_heat_is_carried_by_relaxation_times_at_300_K": {"frequency_THz": {"pure": 5.7}, "free_path_nm": {"pure": 540}}, "mean_scattering_rates_of_phonons_at_300_K_per_ns": {"1.5 THz": {"by_the_defects": 0.38, "by_their_mass_alone": 0.031, "by_their_bonds_alone": 0.37, "in_the_pure_crystal": 2.3}, "2 THz": {"by_the_defects": 1.2, "by_their_mass_alone": 0.096, "by_their_bonds_alone": 1.3, "in_the_pure_crystal": 4.8}, "3 THz": {"by_the_defects": 6.3, "by_their_mass_alone": 0.46, "by_their_bonds_alone": 16, "in_the_pure_crystal": 7.2}, "4 THz": {"by_the_defects": 21, "by_their_mass_alone": 1.4, "by_their_bonds_alone": 88, "in_the_pure_crystal": 6.8}, "6 THz": {"by_the_defects": 140, "by_their_mass_alone": 6.7, "by_their_bonds_alone": 190, "in_the_pure_crystal": 15}, "8 THz": {"by_the_defects": 200, "by_their_mass_alone": 26, "by_their_bonds_alone": 200, "in_the_pure_crystal": 36}}}, "lowest_resonance": "none up to 12 THz, below which over 90% of the pure crystal's heat is carried", "the_guest's_neighbours": [{"to": "1 B", "distance_Å": 1.25, "stretching_constant_eV_per_Å2": 14.0}, {"to": "3 B", "distance_Å": 2.64, "stretching_constant_eV_per_Å2": -0.4}], "P's_neighbours_in_the_pure_crystal": [{"to": "4 B", "distance_Å": 1.96, "stretching_constant_eV_per_Å2": 9.3}], "principal_stiffnesses_against_moving_that_atom_alone_eV_per_Å2": {"H": [2.3, 2.3, 15.7], "P in the pure crystal": [23.3, 23.3, 23.3]}}, "HSE06": {"mean_conductivity_at_300_K_without_free_carriers_W_per_m_K": {"pure": 513, "1e17 per cm³": 510, "1e18 per cm³": 482, "1e19 per cm³": 342, "1e20 per cm³": 137, "1e21 per cm³": 44.2}, "defects_per_cm3_that_lower_it_by": {"a tenth": 1.8e+18, "half": 2.4e+19}, "with_1e20_defects_per_cm3": {"fall_at_300_K_percent": 73, "added_thermal_resistivity_at_300_K_m_K_per_kW": 5.3, "conductivity_at_300_K_with_part_of_the_scattering_W_per_m_K": {"the change of mass alone": 340, "the change of the bonds alone": 122}, "other_conductivities_W_per_m_K": {"at 200 K": {"pure": 1010, "with_defects": 213}, "at 400 K": {"pure": 339, "with_defects": 108}, "at 600 K": {"pure": 202, "with_defects": 80.6}, "with boundaries that limit free paths to 20 nm, at 300 K": {"pure": 35.3, "with_defects": 23.1}, "with boundaries that limit free paths to 100 nm, at 300 K": {"pure": 112, "with_defects": 44.8}, "with boundaries that limit free paths to 1000 nm, at 300 K": {"pure": 305, "with_defects": 75.7}}, "below_which_half_of_the_heat_is_carried_by_relaxation_times_at_300_K": {"frequency_THz": {"pure": 5.9}, "free_path_nm": {"pure": 550}}, "mean_scattering_rates_of_phonons_at_300_K_per_ns": {"1.5 THz": {"by_the_defects": 0.4, "by_their_mass_alone": 0.03, "by_their_bonds_alone": 0.39, "in_the_pure_crystal": 2.2}, "2 THz": {"by_the_defects": 1.3, "by_their_mass_alone": 0.093, "by_their_bonds_alone": 1.4, "in_the_pure_crystal": 4.2}, "3 THz": {"by_the_defects": 6.7, "by_their_mass_alone": 0.45, "by_their_bonds_alone": 18, "in_the_pure_crystal": 6.2}, "4 THz": {"by_the_defects": 22, "by_their_mass_alone": 1.4, "by_their_bonds_alone": 80, "in_the_pure_crystal": 6.6}, "6 THz": {"by_the_defects": 150, "by_their_mass_alone": 6.6, "by_their_bonds_alone": 200, "in_the_pure_crystal": 12}, "8 THz": {"by_the_defects": 210, "by_their_mass_alone": 26, "by_their_bonds_alone": 200, "in_the_pure_crystal": 32}}}, "lowest_resonance": "none up to 12 THz, below which over 90% of the pure crystal's heat is carried", "the_guest's_neighbours": [{"to": "1 B", "distance_Å": 1.25, "stretching_constant_eV_per_Å2": 14.1}, {"to": "3 B", "distance_Å": 2.63, "stretching_constant_eV_per_Å2": -0.5}], "P's_neighbours_in_the_pure_crystal": [{"to": "4 B", "distance_Å": 1.96, "stretching_constant_eV_per_Å2": 10.1}], "principal_stiffnesses_against_moving_that_atom_alone_eV_per_Å2": {"H": [2.3, 2.3, 15.7], "P in the pure crystal": [24.1, 24.1, 24.1]}}, "PBEsol": {"mean_conductivity_at_300_K_without_free_carriers_W_per_m_K": {"pure": 475, "1e17 per cm³": 471, "1e18 per cm³": 442, "1e19 per cm³": 305, "1e20 per cm³": 122, "1e21 per cm³": 39.5}, "defects_per_cm3_that_lower_it_by": {"a tenth": 1.5e+18, "half": 2.2e+19}, "with_1e20_defects_per_cm3": {"fall_at_300_K_percent": 74, "added_thermal_resistivity_at_300_K_m_K_per_kW": 6.1, "conductivity_at_300_K_with_part_of_the_scattering_W_per_m_K": {"the change of mass alone": 320, "the change of the bonds alone": 110}, "other_conductivities_W_per_m_K": {"at 200 K": {"pure": 938, "with_defects": 190}, "at 400 K": {"pure": 314, "with_defects": 95.4}, "at 600 K": {"pure": 187, "with_defects": 71.2}, "with boundaries that limit free paths to 20 nm, at 300 K": {"pure": 33.5, "with_defects": 21.6}, "with boundaries that limit free paths to 100 nm, at 300 K": {"pure": 104, "with_defects": 40.8}, "with boundaries that limit free paths to 1000 nm, at 300 K": {"pure": 280, "with_defects": 67.2}}, "below_which_half_of_the_heat_is_carried_by_relaxation_times_at_300_K": {"frequency_THz": {"pure": 5.5}, "free_path_nm": {"pure": 600}}, "mean_scattering_rates_of_phonons_at_300_K_per_ns": {"1.5 THz": {"by_the_defects": 0.53, "by_their_mass_alone": 0.034, "by_their_bonds_alone": 0.54, "in_the_pure_crystal": 2.5}, "2 THz": {"by_the_defects": 1.7, "by_their_mass_alone": 0.11, "by_their_bonds_alone": 1.9, "in_the_pure_crystal": 4.5}, "3 THz": {"by_the_defects": 9.1, "by_their_mass_alone": 0.51, "by_their_bonds_alone": 160, "in_the_pure_crystal": 5.9}, "4 THz": {"by_the_defects": 32, "by_their_mass_alone": 1.6, "by_their_bonds_alone": 39, "in_the_pure_crystal": 6.4}, "6 THz": {"by_the_defects": 220, "by_their_mass_alone": 7.9, "by_their_bonds_alone": 240, "in_the_pure_crystal": 13}, "8 THz": {"by_the_defects": 200, "by_their_mass_alone": 28, "by_their_bonds_alone": 200, "in_the_pure_crystal": 41}}}, "lowest_resonance": "none up to 12 THz, below which over 90% of the pure crystal's heat is carried", "the_guest's_neighbours": [{"to": "1 B", "distance_Å": 1.27, "stretching_constant_eV_per_Å2": 12.6}, {"to": "3 B", "distance_Å": 2.59, "stretching_constant_eV_per_Å2": -0.6}], "P's_neighbours_in_the_pure_crystal": [{"to": "4 B", "distance_Å": 1.96, "stretching_constant_eV_per_Å2": 9.5}], "principal_stiffnesses_against_moving_that_atom_alone_eV_per_Å2": {"H": [1.8, 1.8, 13.9], "P in the pure crystal": [22.4, 22.4, 22.4]}}}, "agreement": "At 300 K, 1e20 of these defects per cm³ lower the mean conductivity by 71% in r²SCAN, 73% in HSE06 and 74% in PBEsol. So the methods agree closely on the added resistivity, whose largest value is 1.14 times the smallest. Beside that of the P that it replaces, the guest's mean stiffness is 71% lower in r²SCAN, 72% lower in HSE06 and 74% lower in PBEsol. In every method the change of the bonds alone scatters more than that of mass. None of them has a resonance in the range that was searched.", "structure": {"host": {"cell_in_Å": {"r²SCAN": {"a": 4.532}, "HSE06": {"a": 4.516}, "PBEsol": {"a": 4.521}}, "sites_in_r²SCAN": [["B", "4a", 0.0, 0.0, 0.0], ["P", "4c", 0.25, 0.25, 0.25]], "starting_structure": "a measured one from the Crystallography Open Database"}, "the_guest's_place_in_r²SCAN_as_fractions_of_the_cell": [0.158, 0.158, 0.157], "nearby_atoms_in_r²SCAN_in_Å_from_the_guest_with_x_along_a_and_y_in_the_plane_of_a_and_b": [["H", 0.0, 0.0, 0.0], ["B", -0.72, -0.72, -0.72], ["B", 1.74, -0.91, 1.75], ["B", -0.91, 1.74, 1.75], ["B", 1.75, 1.75, -0.92], ["P", -1.84, -1.84, 0.42], ["P", -1.84, 0.42, -1.84], ["P", 0.42, -1.84, -1.84], ["P", 0.39, 2.69, -1.86], ["P", 2.69, -1.86, 0.4], ["P", 2.69, 0.39, -1.86], ["P", -1.86, 2.69, 0.4], ["P", 0.39, -1.86, 2.69], ["P", -1.86, 0.39, 2.69], ["B", -0.72, 1.54, -2.99], ["B", -0.72, -2.99, 1.54], ["B", 1.54, -2.99, -0.72], ["B", 1.54, -0.72, -2.99], ["B", -2.99, 1.54, -0.72], ["B", -2.99, -0.72, 1.54]]}, "notes": {"on all the methods": ["These values are for this defect alone, spread at random, with no clusters or precipitates. The higher concentrations may be far more than the crystal can dissolve.", "A charged defect comes with free carriers or with other defects that balance its charge, and their own scattering is left out, as is any heat that carriers conduct. For a shallow dopant, the free carriers can scatter more than the dopant does.", "In r²SCAN the guest has moved 0.7 Å off the site of the P that it replaces, so it isn't a plain substitution.", "Spin–orbit coupling is left out.", "In r²SCAN, the added resistivity at 1e20 per cm³ changes by 0.35% without the finest mesh of wavevectors, by relaxation times, and by 0.63% if the second neighbours' own force constants come from the strain alone.", "In the small supercell, one k-point leaves a force of up to 0.15 eV/Å in r²SCAN on the structure that was relaxed with several. So the defect feels its periodic images strongly there, and the other methods' differences from r²SCAN are less sure.", "The pure crystal's own force constants and scattering rates were calculated once beforehand, in 77 core-hours, which the runs below leave out.", "VASP prints its BRMIX warning once in a charged cell's first, rough run, since that starts from neutral atoms' density. That one is harmless."]}, "run_times": ["r²SCAN relaxation in VASP (64 atoms): 197 s on 32 vCPUs (AMD EPYC).", "r²SCAN relaxation in VASP, 2 runs (64 to 216 atoms): 39 to 684 s each on 16 vCPUs (AMD EPYC).", "r²SCAN force constants in VASP, 4 runs (64 to 216 atoms): 704 to 1,455 s each on 16 vCPUs (AMD EPYC, Intel Xeon).", "the change in the force constants, and the supercell's stability, 4 runs: 1 to 2 s each on 4 vCPUs (AMD EPYC, Intel Xeon).", "the change in the force constants, matched between the supercells, 3 runs: 2 s each on 4 vCPUs (Intel Xeon).", "the T-matrix, and the Boltzmann equation in phono3py, 3 runs: 250 to 318 s each on 16 vCPUs (AMD EPYC, Intel Xeon).", "the scattering's phase shifts, for any resonances, 3 runs: 83 to 112 s each on 16 vCPUs (AMD EPYC, Intel Xeon).", "HSE06 relaxation in VASP (64 atoms): 157 s on 16 vCPUs (AMD EPYC).", "HSE06 force constants in VASP (64 atoms): 1,382 s on 16 vCPUs (AMD EPYC).", "PBEsol relaxation in VASP (64 atoms): 64 s on 16 vCPUs (Intel Xeon).", "PBEsol force constants in VASP (64 atoms): 133 s on 16 vCPUs (Intel Xeon)."]}